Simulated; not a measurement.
{"formula": "Ca11Re4O24", "space_group": "I4_1", "property": "relaxed structure and formation energy", "method": {"name": "r²SCAN", "program": "dft", "known_error": "On oxides and halides in our tests, it missed measured formation enthalpies by 0.07 eV per atom and volumes by 1% on average. Its competing phases and elements may have used any of our builds. Put on one zero, their energies agreed within 0.13 meV per atom in nine of ten, but about one magnetic run in fifty ended in another state."}, "notes": ["The values with spin–orbit coupling rest on a further run, with no atom moved and the spins started along c. All the others leave it out.", "The hull is built from a list of measured and predicted phases of these elements, in the same method. Most of those were relaxed by a learned potential and then loosely by DFT, which in a few left the potential's cell as it was.", "In our tests the cohesive energies of 22 transition metals missed by 0.4 eV per atom on average, and a compound carries its elements' errors in proportion.", "The states at the Fermi level are averaged over about 0.1 eV.", "A label such as Ca1 counts that element's sites, in the structure's order.", "The formation energy is relative to fcc Ca, hcp Re and O₂ molecules.", "Our list of phases has no other structure of this formula, so none was compared.", "Without a U, r²SCAN can turn an insulating oxide or halide with moments into a metal.", "The magnetic orders were compared without spin–orbit coupling, which is strong on Re, and can change which is lowest.", "r²SCAN can give a metal moments that are too large, or that the real one lacks, and can choose the wrong order."], "caution": "Some of these results are doubtful; see the notes after them.", "values": {"formation_energy_eV_per_atom": -2.725, "energy_above_hull_meV_per_atom": 1, "cohesive_energy_eV_per_atom": 5.83, "band_gap_eV": 0.0, "states_at_fermi_level_per_eV_per_atom": 0.12, "unenhanced_sommerfeld_coefficient_mJ_per_K2_per_mol_of_atoms": 0.29, "density_g_per_cm3": 5.27, "volume_Å3_per_atom": 12.68, "magnetic_order": "ferromagnetic", "kind_of_order_is_decided_in_this_method": false, "net_moment_μB_per_formula_unit": 2.0, "formation_energy_with_spin_orbit_eV_per_atom": -2.72, "band_gap_with_spin_orbit_eV": 0.0, "states_at_fermi_level_with_spin_orbit_per_eV_per_atom": 0.14, "dimensions_of_bonding": 3, "is_polar": true, "nearest_neighbours_Å": {"Re–O": 1.82, "Ca–O": 2.22}, "neighbours": {"Ca1 and Ca3": "6 O at 2.32 to 2.43 Å [more O from 2.99 Å]", "Ca2": "8 O at 2.34 to 2.68 Å", "Ca4": "7 O (6 at 2.23 to 2.54 and 1 at 2.97 Å) [1 more O at 3.10 Å]", "Ca5": "8 O (6 at 2.22 to 2.50 and 2 at 3.00 to 3.03 Å)", "Ca6": "9 O at 2.37 to 2.92 Å", "Ca7": "9 O (8 at 2.40 to 2.59 and 1 at 2.98 Å)", "Re1": "6 O (2 at 1.87, 3 at 1.88 and 1 at 1.89 Å) [ReO₆ octahedron, angles 86 to 94°]", "Re2": "6 O at 1.82 to 2.05 Å [ReO₆ octahedron, uneven bonds, angles 83 to 102°]", "O1, O3, O4, O5, O6 and O12": "1 Re at 1.82 to 1.93 Å and 3 Ca at 2.22 to 2.58 Å", "O2, O7, O8 and O10": "1 Re at 1.87 to 1.95 Å and 4 Ca (3 at 2.35 to 2.54 and 1 at 2.92 to 3.03 Å)", "O9": "1 Re at 2.05 Å and 5 Ca (4 at 2.32 to 2.59 and 1 at 2.98 Å)", "O11": "1 Re at 1.86 Å and 4 Ca (1 at 2.28 and 3 at 2.58 to 2.68 Å)"}, "shortest_distances_of_other_pairs_Å": {"Ca–Re": 3.11, "Ca–Ca": 3.35}, "lowest_mixture_of_other_formulas": [{"formula": "Ca3ReO6", "space_group": "R-3", "share_of_atoms": 0.513, "formation_energy_eV_per_atom": -2.759, "structure_is_from": "OQMD"}, {"formula": "Ca5Re2O12", "space_group": "R-3c", "share_of_atoms": 0.487, "formation_energy_eV_per_atom": -2.693, "structure_is_from": "the Materials Project"}], "energy_above_that_mixture_meV_per_atom": 1}, "measured": ["Measured at an unlisted temperature: a = 11.070 Å and c = 16.093 Å (Zeitschrift für Naturforschung B 53, 31, 1998; COD 7222666). The relaxed volume is 0.3% larger. In the measured cell, the relaxed fractional coordinates put every atom within 0.14 Å of its measured place.", "Measured: volume 12.64 Å³/atom (diffraction)."], "structure": {"cell": {"a": 11.023, "c": 16.282}, "sites": [["Ca", "4a", 0, 0, 0], ["Ca", "4a", 0, 0, 0.2098], ["Ca", "4a", 0, 0, 0.5107], ["Ca", "8b", 0.0182, 0.2787, 0.0849], ["Ca", "8b", 0.0186, 0.7816, 0.6743], ["Ca", "8b", 0.1986, 0.2689, 0.5161], ["Ca", "8b", 0.201, 0.7681, 0.2469], ["Re", "8b", 0.0009, 0.2486, 0.8796], ["Re", "8b", 0.0001, 0.2412, 0.3805], ["O", "8b", 0.0122, 0.1945, 0.2665], ["O", "8b", 0.0131, 0.708, 0.4949], ["O", "8b", 0.0841, 0.6707, 0.9636], ["O", "8b", 0.0869, 0.1694, 0.7955], ["O", "8b", 0.1045, 0.3824, 0.8602], ["O", "8b", 0.1042, 0.883, 0.8993], ["O", "8b", 0.1023, 0.6844, 0.8007], ["O", "8b", 0.107, 0.1821, 0.9569], ["O", "8b", 0.1047, 0.6134, 0.347], ["O", "8b", 0.1103, 0.1165, 0.4157], ["O", "8b", 0.133, 0.3444, 0.3706], ["O", "8b", 0.1459, 0.835, 0.3892]], "relaxed_in": "r²SCAN", "before_relaxation": {"source": "a measured one from the Crystallography Open Database", "space_group": "I4_1", "cell": {"a": 11.07, "c": 16.093}, "sites": [["Ca", "4a", 0, 0, 0], ["Ca", "4a", 0, 0, 0.2113], ["Ca", "4a", 0, 0, 0.4979], ["Ca", "8b", 0.019, 0.2805, 0.0852], ["Ca", "8b", 0.0191, 0.783, 0.6635], ["Ca", "8b", 0.2009, 0.2681, 0.5113], ["Ca", "8b", 0.202, 0.7668, 0.2394], ["Re", "8b", 0.0001, 0.2493, 0.8743], ["Re", "8b", 0.0005, 0.2431, 0.3747], ["O", "8b", 0.0093, 0.201, 0.259], ["O", "8b", 0.0096, 0.7094, 0.4922], ["O", "8b", 0.0812, 0.667, 0.9599], ["O", "8b", 0.0842, 0.1668, 0.7884], ["O", "8b", 0.1023, 0.3838, 0.8538], ["O", "8b", 0.1034, 0.8816, 0.8971], ["O", "8b", 0.1035, 0.6844, 0.7977], ["O", "8b", 0.1076, 0.1854, 0.951], ["O", "8b", 0.1107, 0.6161, 0.3474], ["O", "8b", 0.1185, 0.1198, 0.4074], ["O", "8b", 0.1309, 0.3508, 0.3656], ["O", "8b", 0.1387, 0.8434, 0.3874]]}}, "notes_on_the_results": {"notes": ["DFT reaches this structure both by itself and after a learned potential has taken the relaxation's first steps. No distortion of lower symmetry was looked for, except any that an order of spins or orbitals brings, so the crystal may be unstable against one.", "Through its 6 to 9 O, each Ca shares faces with 0 to 4 Ca and 0 to 2 Re, edges with 3 to 7 Ca and 0 to 2 Re, and corners with 4 to 6 Ca and 1 to 4 Re. Through its 6 O, Re1 shares edges with 8 Ca, and corners with 4 Ca. Through its 6 O, Re2 shares faces with 5 Ca, and corners with 8 Ca.", "The relaxed crystal is itself among the listed phases, one from the Materials Project, and the Materials Project or the COD lists a sample in its space group.", "The magnetic order is undecided, since the lowest states are too close to rank with confidence.", "Its Fermi level lies about 0.3 eV above a gap of about 2.1 eV, with 4 electrons between them for every 78 atoms."]}, "run_times": {"relaxation_and_ground_state": ["The learned potential PET-MAD, first guess at the structure, which DFT may not use (78 atoms): 20 s on 4 vCPUs (AMD EPYC).", "r²SCAN single point, 15 runs: from 20 s (78 atoms, 3×3×3 k-mesh, light settings) to 8.4 min (78 atoms, 128 k-points, spin-polarised) on 16 vCPUs, summing to 40 min.", "r²SCAN relaxation, 3 runs (spin-polarised): from 2.4 min (78 atoms, 16 k-points, 6 steps) to 8.1 min (78 atoms, 4×4×4 k-mesh, 9 steps) on 16 vCPUs (Intel Xeon), summing to 17 min.", "r²SCAN single point with band energies, 2 runs (78 atoms, 128 k-points, spin-polarised): 5.8 min (bands at 53 k-points) and 6.3 min (bands at 25 k-points) on 16 vCPUs.", "r²SCAN single point with density of states (78 atoms, 3×3×3 k-mesh, 6×6×6 k-mesh for the density of states, spin-polarised): 4.8 min on 16 vCPUs (Intel Xeon).", "r²SCAN+SOC single point with density of states (78 atoms, 3×3×3 k-mesh, 6×6×6 k-mesh for the density of states): 14 min on 16 vCPUs (Intel Xeon).", "Together these used 24 vCPU-hours."]}}